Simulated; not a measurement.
{"formula": "Ti4W2C3P3", "space_group": "C2/c", "property": "Bader charges", "method": {"name": "r²SCAN, with Bader's analysis of the density", "program": "our DFT code", "known_error": "In our tests on over 100 crystals, our DFT code's and VASP's mean charges of an element differed by 0.01 e in the median, and by about 0.3 e at most, in perchlorates, where our DFT code's match a calculation with all the electrons."}, "notes": ["A Bader charge is not an oxidation state: in a salt it's usually smaller, and in an alloy it also counts how the atoms share the space.", "Our own script averages the atoms' charges, and gives any maximum of the density on a bond between two like atoms of a non-metal or metalloid to those atoms.", "Electrons between the atoms, as in an electride, count as an atom's unless the density has a maximum there.", "The values leave out spin–orbit coupling."], "values": {"mean_charges_e": {"Ti": 1.61, "W": 1.35, "C": -1.82, "P": -1.22}, "mean_basin_volumes_Å3": {"Ti": 8.5, "W": 12.9, "C": 11.8, "P": 18.2}}, "structure": {"cell": {"a": 9.584, "b": 5.55, "c": 11.701, "beta": 105.86}, "sites": [["Ti", "8f", 0.1172, 0.0807, 0.102], ["Ti", "8f", 0.2146, 0.085, 0.398], ["W", "8f", 0.0539, 0.4144, 0.905], ["C", "4c", 0.25, 0.25, 0], ["C", "8f", 0.0845, 0.2462, 0.4999], ["P", "4e", 0, 0.9152, 0.25], ["P", "8f", 0.1662, 0.4172, 0.2504]], "relaxed_in": "r²SCAN", "starting_structure": "a calculated one from the Open Quantum Materials Database"}, "ground_state": {"method": "r²SCAN", "program": "our DFT code", "energy_above_hull_meV_per_atom": 0, "magnetic_order": "none"}, "run_times": {"this_property": ["Our DFT code, r²SCAN single point with Bader charges (24 atoms, 288 k-points): 34 s on 16 vCPUs (Intel Xeon)."]}}